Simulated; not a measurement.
{"formula": "La2Pd3ZnAs4", "space_group": "P-4m2", "property": "relaxed structure and formation energy", "method": {"name": "r²SCAN", "program": "dft", "known_error": "On compounds other than oxides and halides in our tests, it missed measured formation enthalpies by 0.06 eV per atom and volumes by 1.6% on average. Its competing phases and elements may have used any of our builds. Put on one zero, their energies agreed within 0.13 meV per atom in nine of ten, but about one magnetic run in fifty ended in another state."}, "notes": ["A learned potential took the relaxation's first steps, and DFT finished it. No distortion of lower symmetry was looked for, except any that an order of spins or orbitals brings, so the crystal may be unstable against one.", "The hull is built from a list of measured and predicted phases of these elements, in the same method. Most of those were relaxed by a learned potential and then loosely by DFT, which in a few left the potential's cell as it was.", "In our tests the cohesive energies of 22 transition metals missed by 0.4 eV per atom on average, and a compound carries its elements' errors in proportion.", "The states at the Fermi level are averaged over about 0.1 eV.", "A label such as Pd1 counts that element's sites, in the structure's order.", "Our list of phases has no other structure of this formula, so none was compared."], "values": {"formation_energy_eV_per_atom": -0.932, "energy_above_hull_meV_per_atom": 84, "cohesive_energy_eV_per_atom": 4.24, "band_gap_eV": 0.0, "states_at_fermi_level_per_eV_per_atom": 0.41, "unenhanced_sommerfeld_coefficient_mJ_per_K2_per_mol_of_atoms": 0.96, "density_g_per_cm3": 8.04, "volume_Å3_per_atom": 19.88, "magnetic_order": "none", "dimensions_of_bonding": 3, "is_polar": false, "nearest_neighbours_Å": {"Pd–As": 2.49, "Zn–As": 2.6, "La–As": 3.3}, "neighbours": {"La": "8 As (4 at 3.30 and 4 at 3.38 Å), 7 Pd (4 at 3.39, 2 at 3.40 and 1 at 3.61 Å) and 2 Zn at 3.40 Å [1 more As at 3.91 Å]", "Pd1": "4 As at 2.60 Å, 4 Zn at 3.15 Å and 4 La at 3.40 Å [PdAs₄ tetrahedron, angles 105 to 118°]", "Pd2": "5 As (1 at 2.49 and 4 at 2.52 Å) and 5 La (4 at 3.39 and 1 at 3.61 Å) [distorted PdAs₅ square pyramid]", "Zn": "4 As at 2.60 Å, 4 Pd at 3.15 Å and 4 La at 3.40 Å [ZnAs₄ tetrahedron, angles 105 to 118°]", "As1 and As2": "4 Pd at 2.52 Å and 4 La at 3.30 Å", "As3": "3 Pd (1 at 2.49 and 2 at 2.60 Å), 2 Zn at 2.60 Å and 4 La at 3.38 Å"}, "shortest_distances_of_other_pairs_Å": {"Pd–Pd": 3.93}, "lowest_mixture_of_other_formulas": [{"formula": "LaPd2As2", "space_group": "P4/nmm", "share_of_atoms": 0.333, "formation_energy_eV_per_atom": -1.013, "structure_is_by_analogy": true}, {"formula": "LaAs", "space_group": "Fm-3m", "share_of_atoms": 0.267, "formation_energy_eV_per_atom": -1.838, "structure_is_from": "the Materials Project"}, {"formula": "PdAs2", "space_group": "Pa-3", "share_of_atoms": 0.2, "formation_energy_eV_per_atom": -0.345, "structure_is_from": "the Materials Project"}, {"formula": "PdZn", "space_group": "P4/mmm", "share_of_atoms": 0.2, "formation_energy_eV_per_atom": -0.596, "structure_is_from": "the Materials Project"}], "energy_above_that_mixture_meV_per_atom": 84}, "structure": {"cell": {"a": 4.457, "c": 10.008}, "sites": [["La", "2g", 0, 0.5, 0.2567], ["Pd", "1a", 0, 0, 0], ["Pd", "2g", 0, 0.5, 0.6176], ["Zn", "1b", 0.5, 0.5, 0], ["As", "1c", 0.5, 0.5, 0.5], ["As", "1d", 0, 0, 0.5], ["As", "2g", 0, 0.5, 0.8663]], "relaxed_in": "r²SCAN", "before_relaxation": {"source": "a calculated one from the Alexandria database", "space_group": "P-4m2", "cell": {"a": 4.489, "c": 10.033}, "sites": [["La", "2g", 0, 0.5, 0.2569], ["Pd", "1a", 0, 0, 0], ["Pd", "2g", 0, 0.5, 0.6183], ["Zn", "1b", 0.5, 0.5, 0], ["As", "1c", 0.5, 0.5, 0.5], ["As", "1d", 0, 0, 0.5], ["As", "2g", 0, 0.5, 0.8665]]}}, "notes_on_the_results": {"notes": ["Through its 8 As, La shares faces with 4 La and 5 Pd, edges with 4 La, 2 Pd and 2 Zn, and corners with 4 La, 8 Pd and 4 Zn. Through its 4 As, Pd1 shares edges with 4 La and 4 Zn, and corners with 8 La and 8 Pd (Pd–As–Pd 118 to 121°). Through its 5 As, Pd2 shares faces with 5 La, edges with 4 Pd, and corners with 4 La, 6 Pd (Pd–As–Pd 121 to 124°) and 2 Zn. Through its 4 As, Zn shares edges with 4 La and 4 Pd, and corners with 8 La, 4 Pd and 4 Zn (Zn–As–Zn 118°).", "The formation energy is relative to double hcp La, fcc Pd (ferromagnetic in r²SCAN, unlike the real metal; the moments lower that metal by about 10 meV per Pd atom), hcp Zn and black As (not its usual form).", "No lower state came from starting with parallel or opposed spins."]}, "run_times": {"relaxation_and_ground_state": ["The learned potential PET-MAD, first guess at the structure, which DFT may not use (10 atoms): 15 s on 4 vCPUs (AMD EPYC).", "r²SCAN single point, 9 runs (10 atoms): from 18 s (192 k-points, light settings) to 54 s (192 k-points, spin-polarised, light settings) on 4 vCPUs (Intel Xeon), summing to 4.9 min.", "r²SCAN single point, 3 runs (20 atoms, spin-polarised, light settings): from 7 s (98 k-points) to 12 s (96 k-points) on 16 vCPUs (AMD EPYC), summing to 28 s.", "r²SCAN relaxation (10 atoms, 196 k-points, 5 steps): 6 s on 16 vCPUs (AMD EPYC).", "r²SCAN single point with band energies (10 atoms, 256 k-points, bands at 115 k-points): 11 s on 16 vCPUs (AMD EPYC).", "Together these used 32 vCPU-minutes."]}}